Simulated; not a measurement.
{"formula": "Mn6Ga3C2N", "space_group": "C2/m", "property": "magnetic ground state among collinear orders", "method": {"name": "r²SCAN", "program": "dft", "known_error": "On metals of V to Ni other than oxides and halides in our tests, it told rightly whether a magnet has a net moment or is an antiferromagnet in 82 of 96, made strong magnets' net moments 14% too large on average, and gave moments to 13 of 22 that have no magnetic order. Its competing phases and elements may have used any of our builds. Put on one zero, their energies agreed within 0.13 meV per atom in nine of ten, but about one magnetic run in fifty ended in another state."}, "notes": ["The moments are spins alone, and a site's is that within a sphere whose radius is about 0.4 of its atom's shortest bond.", "A label such as Mn1 counts that element's sites, in the structure's order.", "Plain r²SCAN's moments in the antiferromagnetic metals that we tested were about right where the measured ones are large, but 1 to 2 μB too high where those are about 2 μB or less. Plain r²SCAN also gives moments, small or large, to many metals that have no magnetic order."], "caution": "Some of these results are doubtful; see the notes after them.", "structure": {"cell": {"a": 5.041, "b": 8.629, "c": 6.696, "beta": 105.96}, "sites": [["Mn", "4i", 0.2272, 0, 0.6694], ["Mn", "8j", 0.2253, 0.3335, 0.6738], ["Ga", "2a", 0, 0, 0], ["Ga", "4g", 0, 0.3334, 0], ["C", "4h", 0, 0.1673, 0.5], ["N", "2d", 0, 0.5, 0.5]], "relaxed_in": "r²SCAN", "starting_structure": "a calculated one from the Alexandria database"}, "values": {"magnetic_order": "antiferromagnetic", "kind_of_order_is_decided_in_this_method": true, "net_moment_μB_per_formula_unit": 0.0, "site_moments_μB": {"Mn1": [2.67, -2.67], "Mn2": [2.66, -2.66], "Ga1": [0.08, -0.08], "Ga2": [0.08, -0.08], "C": [0.12, -0.12], "N": [0.05, -0.05]}, "list_of_orders": [{"order": "the ground state's order (spins opposed in half of the Mn2–Mn2 pairs at 2.76 Å, none of the Mn1–Mn1 pairs at 2.76 Å, all of the Mn1–Mn2 pairs at 2.76 Å, none of the Mn2–Mn2 pairs at 3.98 Å, none of the Mn1–Mn1 pairs at 3.98 Å and half of the Mn2–Mn2 pairs at 4.50 Å)", "energy_meV_per_magnetic_atom": -64}, {"order": "spins opposed in none of the Mn2–Mn2 pairs at 2.76 Å, none of the Mn1–Mn1 pairs at 2.76 Å, none of the Mn1–Mn2 pairs at 2.76 Å, none of the Mn2–Mn2 pairs at 3.98 Å, none of the Mn1–Mn1 pairs at 3.98 Å and all of the Mn2–Mn2 pairs at 4.50 Å", "energy_meV_per_magnetic_atom": -51}, {"order": "spins opposed in none of the Mn2–Mn2 pairs at 2.76 Å, none of the Mn1–Mn1 pairs at 2.76 Å, all of the Mn1–Mn2 pairs at 2.76 Å, none of the Mn2–Mn2 pairs at 3.98 Å, none of the Mn1–Mn1 pairs at 3.98 Å and all of the Mn2–Mn2 pairs at 4.50 Å", "energy_meV_per_magnetic_atom": -40}, {"order": "spins opposed in half of the Mn2–Mn2 pairs at 2.76 Å, all of the Mn1–Mn1 pairs at 2.76 Å, none of the Mn1–Mn2 pairs at 2.76 Å, all of the Mn2–Mn2 pairs at 3.98 Å, all of the Mn1–Mn1 pairs at 3.98 Å and half of the Mn2–Mn2 pairs at 4.50 Å", "energy_meV_per_magnetic_atom": -35}, {"order": "parallel spins", "energy_meV_per_magnetic_atom": 0}]}, "ground_state": {"method": "r²SCAN", "program": "dft", "energy_above_hull_meV_per_atom": 66}, "notes_on_the_results": {"notes": ["By their coarse meshes of k-points, the list's energies can be several meV off.", "Spins are parallel out to 2.75 Å, and opposed in all of the Mn1–Mn2 pairs at 2.78 Å and in all of the Mn2–Mn2 pairs at 2.81 Å. The spins form alternating (1 0 −1) layers, 2.3 Å apart. The pairs that N bridges at over 140° are Mn–N–Mn at 3.99 Å (180°) and 4.02 Å (180°), all parallel.", "This is the lowest state found from 32 collinear starts. The list's distances and energies, per Mn, are from rougher runs with fewer k-points, on the structure relaxed from parallel spins. With the two compared states relaxed and with the full k-points, this state lies 78 meV per Mn below parallel spins. The list leaves out further states, from −36 up."]}}